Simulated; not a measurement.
{"formula": "TiNbF6", "space_group": "I4/mmm", "property": "refractive index and optical absorption", "method": {"name": "r²SCAN+U by independent particles, moved to HSE06's gap, without excitons, local fields, phonons or spin–orbit coupling", "program": "dft", "known_error": "We have no test on magnets, and in our tests on 54 other crystals with direct gaps over 1.2 eV, it missed the refractive index measured below the gap by 3% on average."}, "notes": ["HSE06 can hold up moments and open a false gap in a compound that is really a metal, as many with one d electron or a mixed valence are.", "The onsets share the error of HSE06's gap. In our tests on 44 magnetic insulators of 3d metals, HSE06 missed the measured gap, mostly an edge of absorption, by 0.7 eV on average, and was usually too wide.", "Coordinates of k are in the reciprocal axes of the conventional cell.", "The remaining notes are on the crystal's structure and ground state.", "r²SCAN+U can choose the wrong magnetic order, or give one to a crystal that really has none.", "With a U, an order of the d orbitals can distort a crystal far more than it really does."], "caution": "Some of these results are doubtful; see the notes after them.", "values": {"refractive_index_at_long_wavelengths": 1.92, "electronic_permittivity": 3.67, "refractive_index_at_589_nm": 3.66, "refractive_index_at_589_nm_by_polarisation": {"across c": 3.23, "along c": 4.39}, "abbe_number": null, "onset_of_direct_absorption_at_1_per_μm_eV": 2.14, "onset_above_band_gap_eV": 0.08, "onset_of_direct_absorption_at_10_per_μm_eV": 2.16, "direct_absorption_at_589_nm_per_μm": 0, "efficiency_of_an_ideal_solar_cell_0.5_μm_thick_by_direct_absorption_percent": 18.6}, "structure": {"cell": {"a": 5.728, "c": 8.09}, "sites": [["Ti", "2a", 0, 0, 0], ["Nb", "2b", 0, 0, 0.5], ["F", "4e", 0, 0, 0.2381], ["F", "8h", 0.2489, 0.2489, 0]], "relaxed_in": "r²SCAN+U (U = 1.4 eV on Ti)", "starting_structure": "a calculated one from the Open Quantum Materials Database"}, "ground_state": {"method": "r²SCAN+U", "program": "dft", "energy_above_hull_meV_per_atom": 70, "magnetic_order": "ferromagnetic"}, "notes_on_the_results": {"notes": ["Every transition is moved up by 1.27 eV, which makes the least direct gap 2.14 eV, as in HSE06. The band gap in HSE06 is 2.06 eV, and without phonons nothing is absorbed between the two.", "The transition across r²SCAN+U's least direct gap, at a point near k = (0.6, 0.3, 0.03), is forbidden or nearly so: its Kane energy 2|p|²/m is under 0.01 eV. No transition at that point up to 3.0 eV higher has a mean Kane energy of 1 eV. But absorption is strong just above that gap, so the transition across the least direct gap doesn't describe the edge.", "Up to 9 eV, the mean ε₂, smoothed by 0.1 eV, has peaks of 14 at 2.3 eV, 2.9 at 3.2 eV and 1.1 at 8.5 eV.", "The mean index doesn't rise from 656 nm to 486, where it is 2.61 and 0.68, so it has no Abbe number.", "Sunlight (AM1.5G) offers 13.3 mA/cm² above the band gap of 2.06 eV, of which a film 500 nm thick on a mirror, with no reflection at its front, absorbs 11.5 by direct transitions. With only the radiative loss of a perfect absorber with that gap, a film's efficiency would be 18.6%. That is as uncertain as the absorption near the edge.", "The shift exceeds the gap that it corrects, so the strength of the absorption near the edge is uncertain. Where that absorption is strong, the index is uncertain too, even at long wavelengths. In a magnet one shift for all transitions is crude, and those within an ion's own shell, which colour many such crystals, are missing.", "The remaining notes are on the crystal's structure and ground state.", "The crystal's structure is within 0.1 Å of space group Fm-3m.", "The crystal's relaxation began in space group Fm-3m with 8 atoms in the primitive cell, and didn't keep that symmetry.", "The crystal has moments on Nb, which has no U, and in our tests on such compounds the gap in r²SCAN+U was typically a third of HSE06's."]}, "run_times": {"this_property": ["HSE06 single point with band energies (8 atoms, 75 k-points, bands at 7 k-points, spin-polarised): 15 s on 16 vCPUs (AMD EPYC).", "r²SCAN+U single point with independent-particle optics (8 atoms, 384 k-points, 192-point k-mesh for the optics, 73 bands, k·p interpolation between the k-points, spin-polarised): 38 s on 4 vCPUs (AMD EPYC).", "r²SCAN+U single point with independent-particle optics (8 atoms, 384 k-points, 1 k-point for the optics, 22 empty bands, spin-polarised): 36 s on 4 vCPUs (AMD EPYC).", "Together these used 8.9 vCPU-minutes."]}}